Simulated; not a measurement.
{"formula": "NiBi", "space_group": "Cmcm", "property": "dilute substitutional solute", "of": {"solute": "Nb"}, "method": {"name": "r²SCAN supercell, relaxed in a fixed cell and corrected for its strain", "program": "dft", "known_error": "In pure non-magnetic metals, plain r²SCAN missed 22 measured heats of solution by 0.13 eV on average and up to 0.5, 32 changes of volume by 0.6 Å³ and up to 3.8, with transition metals' the worst, and 18 bindings with a vacancy by 0.07 eV and up to 0.2, and all three heats at saturation were 0.3 to 0.7 eV too high; no compound was checked."}, "notes": ["One atom of Nb took the place of one of Bi or Ni in a supercell of 48 atoms that repeats every 10.0 Å, and the atoms were relaxed in the fixed cell. Each of two unlike sites was calculated.", "The values leave out spin–orbit coupling."], "caution": "The crystal's structure or ground state is in some doubt; see the notes after the results.", "structure": {"cell": {"a": 3.721, "b": 10, "c": 4.016}, "sites": [["Ni", "4c", 0, 0.0758, 0.25], ["Bi", "4c", 0, 0.3611, 0.25]], "relaxed_in": "r²SCAN", "starting_structure": "a calculated one from the Materials Cloud three-dimensional crystals database, as copied in the data set Massive Atomic Diversity"}, "values": {"replaces": "Bi", "heat_of_solution_from_its_element_eV": 0.32, "chemical_potential_of_the_replaced_atom_for_that_heat_from_its_element_eV": 0.0, "heat_of_solution_at_saturation_eV": 1.45, "change_of_volume_Å3_per_solute_atom": -7.4}, "ground_state": {"method": "r²SCAN", "program": "dft", "energy_above_hull_meV_per_atom": 139, "magnetic_order": "none"}, "notes_on_the_results": {"notes": ["Its heat of solution on Bi is 0.32 eV, counted from bcc Nb (space group Im-3m). By these energies the host lies above a mixture of other phases, and so can't grow in equilibrium. The conditions that those would set stand in for its growth, with a chemical potential, counted from the element at 0 K, of 0.00 eV for Bi. The heat would be 0.61 eV on Ni. At saturation the heat on Bi is 1.45 eV, with chemical potentials, counted from the elements at 0 K, of −1.13 eV for Nb and 0.00 eV for Bi, in equilibrium with elemental Bi, elemental Ni and solid NbNi₃ from the Materials Project. The higher the heat at saturation, the less dissolves. The host lies 139 meV per atom above its competing phases of other formulas, and is taken as level with them for the chemical potentials, which is a convention: setting them by the host and some of those phases could move a heat by many times that much.", "With the Nb on Bi, relaxing moves the nearest atoms: 7 Ni by 0.10 to 0.21 Å inwards. The Nb ends 0.13 Å off the site, and as nearest neighbours has 7 Ni at 2.65 to 2.77 Å. By the cell's stress and the host's bulk modulus, each atom of Nb would shrink the crystal by 7.4 Å³, or 40% of a mean atom's volume. For the fixed cell's strain, 0.01 eV has been taken off its energy there. The Nb has next to no moment.", "On Ni the Nb would change the volume by +12.1 Å³, and has 2 Ni at 2.50 Å and 7 Bi at 2.93 to 3.00 Å.", "No site between the atoms was calculated. Each cell was relaxed again after the Nb had been pushed 0.3 Å off its place, so that no symmetry could hold it. That gained no more than 0.02 eV. A lower form may still have been missed. Zero-point motion and the entropy of vibrations are left out.", "The remaining notes are on the crystal's structure and ground state.", "Another structure of this formula, one from the Materials Project in space group P6_3/mmc, lies 115 meV per atom below the crystal."]}, "run_times": {"this_property": ["Choice of a supercell: 3 s on 16 vCPUs (Intel Xeon).", "r²SCAN single point, 3 runs (4 atoms, 2,304 k-points): 29 to 30 s each on 4 vCPUs (Intel Xeon), summing to 88 s.", "r²SCAN single point, 4 runs (48 atoms): from 76 s (3×3×3 k-mesh, spin-polarised) to 2.4 min (192 k-points) on 16 vCPUs (Intel Xeon), summing to 7.2 min.", "r²SCAN relaxation in a fixed cell, 6 runs (48 atoms, 3×3×3 k-mesh): from 73 s to 3.5 min (both of those: 5 steps) on 16 vCPUs (Intel Xeon), summing to 12 min.", "Together these used 5.2 vCPU-hours.", "Its runs, timed or not, include those on the perfect crystal, but not any shared ones behind its elements' energies and its competing phases."]}}